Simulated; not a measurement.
{"formula": "C14H12N2O3", "space_group": "Cc", "property": "band gap", "method": {"name": "HSE06, without phonons or spin–orbit coupling, but for the values that name the coupling", "program": "dft", "known_error": ""}, "notes": ["Coordinates of k are in the reciprocal axes of the conventional cell."], "structure": {"cell": {"a": 10.306, "b": 13.18, "c": 8.329, "beta": 91.43}, "sites": [["C", "4a", 0, 0.0055, 0], ["C", "4a", 0.0145, 0.1952, 0.3954], ["C", "4a", 0.018, 0.2983, 0.3492], ["C", "4a", 0.0628, 0.1649, 0.5434], ["C", "4a", 0.0679, 0.3704, 0.4544], ["C", "4a", 0.1174, 0.238, 0.6503], ["C", "4a", 0.1178, 0.3411, 0.6051], ["C", "4a", 0.1679, 0.4161, 0.7154], ["C", "4a", 0.2747, 0.133, 0.1617], ["C", "4a", 0.2951, 0.2355, 0.1925], ["C", "4a", 0.3085, 0.0609, 0.2785], ["C", "4a", 0.349, 0.2662, 0.3389], ["C", "4a", 0.3634, 0.091, 0.4241], ["C", "4a", 0.3839, 0.1943, 0.4555], ["H", "4a", 0.0036, 0.0761, 0.0674], ["H", "4a", 0.0517, 0.0151, 0.8879], ["H", "4a", 0.0693, 0.4496, 0.4201], ["H", "4a", 0.1636, 0.4956, 0.6736], ["H", "4a", 0.1955, 0.27, 0.8475], ["H", "4a", 0.2324, 0.1092, 0.0474], ["H", "4a", 0.268, 0.2922, 0.1036], ["H", "4a", 0.2911, 0.019, 0.7556], ["H", "4a", 0.3644, 0.3458, 0.3652], ["H", "4a", 0.3891, 0.0361, 0.516], ["H", "4a", 0.3991, 0.4839, 0.9736], ["H", "4a", 0.4722, 0.3589, 0.8121], ["O", "4a", 0.0619, 0.0692, 0.6002], ["O", "4a", 0.165, 0.2072, 0.7915], ["O", "4a", 0.2128, 0.3961, 0.8511], ["N", "4a", 0.4338, 0.2327, 0.6023], ["N", "4a", 0.474, 0.1657, 0.6997]], "relaxed_in": "r²SCAN+rVV10", "starting_structure": "a measured one from the Crystallography Open Database"}, "values": {"band_gap_eV": 2.69, "gap_type": "direct", "valence_top_at": "zone-boundary point k = (0.5, 0.5, −0.5)", "conduction_bottom_at": "zone-boundary point k = (0.5, 0.5, −0.5)", "least_direct_gap_eV": 2.69, "band_gap_with_spin_orbit_eV": 2.69}, "ground_state": {"method": "r²SCAN+rVV10", "program": "dft", "energy_above_hull_meV_per_atom": 283, "band_gap_eV": 2.03, "magnetic_order": "none"}, "notes_on_the_results": {"notes": ["Spin–orbit coupling doesn't change the gap in r²SCAN on this structure, and so is taken not to change HSE06's.", "The remaining notes are on the crystal's structure and ground state.", "Its volume ends 8% smaller than in the measured structure from which it began. The calculation leaves out thermal and zero-point expansion."]}, "run_times": {"this_property": ["HSE06 single point with band energies (62 atoms, 3×3×3 k-mesh, bands at 6 k-points): 64 s on 32 vCPUs (Intel Xeon).", "r²SCAN single point, 2 runs (62 atoms): 12 s (24 k-points) and 21 s (72 k-points) on 16 vCPUs.", "r²SCAN single point with band energies, 2 runs (62 atoms, 24 k-points): 21 s (bands at 26 k-points) and 28 s (bands at 50 k-points) on 16 vCPUs.", "r²SCAN+SOC single point with band energies (62 atoms, 24 k-points, with a search for the band edges over many further k-points): 69 s on 16 vCPUs (AMD EPYC).", "Together these used 74 vCPU-minutes.", "Of these, the runs added for a study of the band edges with spin–orbit coupling (methods run: r²SCAN, r²SCAN+SOC) used 40 vCPU-minutes.", "A calculation may also rest on runs that weren't added for it."]}}